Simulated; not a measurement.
{"title": "A matched pair for the selective deposition of HfO₂: Hf(NMe₂)₄, with no inhibitor, on Rh(111) and on HfO₂", "precursor": "Hf(NMe₂)₄ [tetrakis(dimethylamido)hafnium]", "series": ["Selective deposition: Hf(NMe₂)₄ [tetrakis(dimethylamido)hafnium], with no inhibitor, on two surfaces. The first is each member in turn, and the second is amorphous HfO₂ with 6.7 OH per nm²"], "method": "Plane-wave PAW DFT, on periodic slabs. Learned potentials quenched any glass and proposed the poses and paths, and r²SCAN+rVV10 refined the lowest, so it gives the structures, bond lengths and charges. The other functionals' energies are single points on those structures, with hybrids only where the slab has a gap. A lower pose or path may exist, and only a few sorts of first reaction were searched.", "known_errors": "Such calculations failed our test of whether they predict a measured selectivity. A kinetic rule, which we fixed beforehand, turned their energies into a call of growth on one surface, on the other, or with no selectivity. It was right for 22 of 50 published cases (44%), where always saying “no selectivity” is right for 25. Of the 25 selective cases it got 6 and had 3 backwards, and it called 9 of the other 25 selective. Where all the functionals agreed it was right for 19 of 38. On 24 further cases it got 11, as does that same guess. This tests the slabs, the energies and that rule together, and says nothing of any one energy's accuracy. The simpler comparisons of rates that are given here weren't tested themselves, and neither they nor the methods' agreement should be read as a forecast of whether or where a film grows. Each surface is one small, ideal patch, which is taken to stay as it is. A rate is that of the most reactive site that was found, however scarce, so a face with few such sites can seem as reactive as one with many. Steps, grain boundaries, dirt, later reactions, the precursor's decomposition in the gas and the growth of nuclei are left out, so a ratio of first steps' rates isn't a film's selectivity. This method's transition states missed our check against measurements: r²SCAN+rVV10 put 18 of 19, mostly of small molecules on silicon and metals, lower against the gas than experiments do, and was off by 0.38 eV on average (76% of their mean size, or 3.7 decades in a rate at 250 °C), and rev-vdW-DF2 by 0.30 eV (59%). A second check judged r²SCAN+rVV10's mean errors by pass marks that we fixed beforehand. Its measurements are mostly of small molecules, and its desorptions mostly of weakly bound ones, near 200 K. The 55 free-energy barriers to desorption from metals were 22% off, mostly too high, which passes, but is no better than guessing one value for all (rev-vdW-DF2 was 30% off, mostly too low, and misses). Without Au and Ag r²SCAN+rVV10's error is 32%, which would miss. The 31 on bare oxides and graphite were 18% off, which passes (rev-vdW-DF2 was 29% off, and misses). The 20 prefactors of desorption were 1.5 decades off, mostly too high, which only just passes, but is no better than guessing one value for all. The 16 free-energy barriers to a first reaction on metals were 26% off, mostly too low, which misses (rev-vdW-DF2 was 26% off, mostly too low, and misses). The 14 free-energy barriers to a layer's decomposition on metals were 51% off, mostly too high, which misses, and is no better than guessing one value for all (rev-vdW-DF2 was 50% off, and misses). The worst was four times too high, in a perfect layer that left its fragments no free site, and 3 more layers gave no value. The 10 chances that a precursor reacts at a collision were 4.2 decades off, too high in 8, which misses, and is no better than guessing one value for all (rev-vdW-DF2 was 4.0 decades off, too high in 8, and misses). About half of those references are our estimates from the dose that saturates a face, whereas the calculation is for its best site. The 12 chances that H₂ or CH₄ reacts at a collision with a metal were 1.6 decades off, too high in 12, which passes (rev-vdW-DF2 was 1.0 decades off, too high in 10, and passes). The 43 full layers' densities were 27% off, which misses. On metals the outcome was right for 42 of 43 molecules that react on heating, and 18 of 27 that leave whole, which misses. Another 5 of its slowest cases hadn't ended. No rate was checked for a precursor of Mo, Ru or Hf, on a native oxide, or for any precursor on a layer.", "definitions": "Energies are electronic ones, in eV, with no zero-point term. A binding energy, a top and a reaction energy count from the surface and the molecule apart, and are negative where they lie lower. A reaction's top is its highest saddle, or what stands in for one, and its products may lie higher still. Its barrier is that top above the whole molecule's bound state, as it's given. No barrier was searched between that state and the gas or a path's start, so the desorption barrier is taken as the binding's size. A reaction's values are those of the site where its path was followed, and its product may lie lower at another. A table of the fastest reaction's rates takes each method's own fastest at each temperature. A star marks what is bound to the surface, and ·H a molecule or ligand that has taken up a hydrogen.", "rates": {"about": "Rates are by transition-state theory, from each named method's energies on r²SCAN+rVV10's structures, with a value for each temperature. The spread is the range of the methods' logarithms. rev-vdW-DF2 and optB88-vdW are close kin, so their agreement shows little. Gases are ideal, with their translation, rigid rotation, symmetry number and spin. Calculated vibrations are r²SCAN+rVV10's harmonic ones, of the whole molecule and of the surface's light atoms that it engages. A small imaginary one counts as real, and any under 50 cm⁻¹ is raised to that. Estimated vibrations come from a rule of ours, which turns a gas's rigid motions into soft vibrations and is fitted to calculated ones, so their prefactors are only typical ones. On 919 calculated states, most of them outside that fit, it misses the free energy's thermal part by 12% on average (about 13-fold in a rate at 280 °C), and by far more with bulky ligands, so it's shifted to match a like calculated state where there is one. Every site is taken to cover 0.2 nm², to match the calculated one, to ignore its neighbours and to trap each molecule that strikes it while it's empty. Desorption follows from that by detailed balance. “At once” marks a constant over kT/h, about 10¹³ s⁻¹, where this theory fails and no spread is given. A reaction's rate is how fast an unreacted site is converted for good, if that were its only reaction. A product can fall back until its by-product leaves, or until a further step uses it up, which is assumed to take a second. Only the time that a site spends unreacted is counted, so a rate can exceed that step's. An H atom that splits off an arriving molecule on a metal is assumed not to return. The rate includes the wait for a molecule, so it can't exceed the collisions, and methods that all reach that limit may still differ on the barrier. Tunnelling, other conformers and a weakly bound molecule's free gliding are left out, so the spread isn't the whole error. These are single steps on an ideal face, and not rates of growth.", "celsius": [150, 250, 350], "pressures_Pa": {"precursor": 10}}, "surfaces": {"Rh(111)": {"is": "bare Rh(111)", "note": "In r²SCAN+rVV10 this slab is slightly lower with weak magnetic moments, which are probably an artefact of the functional.", "work_function_eV": {"r²SCAN+rVV10": 5.22}}, "HfO₂": {"is": "amorphous HfO₂ with 6.7 OH per nm²", "note": "This is one patch of 1.2 nm² of one glass, whose sites differ from each other and from other patches'.", "slab's_band_edges_from_the_vacuum_eV": {"r²SCAN+rVV10": {"highest_filled": -5.69, "lowest_empty": -1.4}, "HSE06-D3(BJ)": {"highest_filled": -6.39, "lowest_empty": -1.07}}}}, "precursor_on_the_clean_surfaces": {"Rh(111)": {"cell": "0.99 nm², 64 atoms before the gas, 3×3 k-points and 510 eV", "doubts": ["Some of these results are doubtful; see the notes after them."], "whole_molecule": {"held_by": "3 bonds between its Hf and the face's Rh and 3 bonds between its N and the face's Rh", "shortest_distances_Å": {"its Hf to the face's Rh": 2.77, "its N to the face's Rh": 2.17}, "its_most_stretched_bond": "Hf–N, by 5%", "bader_charge_of_the_bound_molecule_e": 0.26, "binding_energy_eV": {"r²SCAN+rVV10": -4.06, "rev-vdW-DF2": -3.28, "optB88-vdW": -3.33, "spread": "0.78 eV (19%)"}, "vibrations": "calculated", "desorption": {"log10_rate_constant_per_second": {"r²SCAN+rVV10": [-24.4, -15.2, -9.0], "rev-vdW-DF2": [-15.0, -7.6, -2.6], "optB88-vdW": [-15.6, -8.1, -3.0], "spread": [9.4, 7.6, 6.4]}}}, "fastest_reaction_by_r²SCAN+rVV10_at_250_C": {"equation": "Hf(NMe₂)₄ → C₈H₂₃HfN₄* + H*, by C–H scission", "doubts": ["Some of these results are doubtful; see the notes after them."], "sort": "scission of one of its C–H bonds", "lengths_at_its_top_Å": {"C–H, parting": 1.49}, "bader_charge_of_the_gas's_atoms_at_its_end_e": 0.0, "barrier_eV": {"r²SCAN+rVV10": 0.43, "rev-vdW-DF2": 0.43, "optB88-vdW": 0.53, "spread": "0.10 eV (23%)"}, "vibrations": "calculated", "notes_on_the_results": {"doubts": ["On its path the molecule comes near its periodic image, so the values include that contact."]}}, "log10_rate_of_the_fastest_reaction_per_site_per_second": {"r²SCAN+rVV10": [4.1, 4.1, 4.0], "rev-vdW-DF2": [4.1, 4.1, 4.0], "optB88-vdW": [4.1, 4.1, 4.0], "spread": [0.0, 0.0, 0.0]}, "other_reactions": [{"equation": "Hf(NMe₂)₄ → Hf(NMe₂)₃* + NMe₂*", "doubts": ["Some of these results are doubtful; see the notes after them."], "notes_on_the_results": {"doubts": ["At 250 °C its product mostly falls back.", "On its path the molecule comes near its periodic image, so the values include that contact."]}}], "notes_on_the_results": {"doubts": ["The bound molecule comes within 2.8 Å of its periodic image, so its energy includes that contact."]}}, "HfO₂": {"cell": "1.19 nm², 105 atoms before the gas, 1×1 k-points and 540 eV", "doubts": ["Some of these results are doubtful; see the notes after them."], "whole_molecule": {"held_by": "1 bond between its Hf and the face's O, 1 bond between its N and the face's Hf and 1 hydrogen bond between its N and the face's H", "shortest_distances_Å": {"its Hf to the face's O": 2.13, "its N to the face's Hf": 2.33, "its N to the face's H": 1.88}, "its_most_stretched_bond": "Hf–N, by 11%", "bader_charge_of_the_bound_molecule_e": 0.07, "binding_energy_eV": {"r²SCAN+rVV10": -2.19, "rev-vdW-DF2": -1.83, "optB88-vdW": -2.14, "HSE06-D3(BJ)": -2.18, "ωB97M-V": -2.24, "spread": "0.41 eV (19%)"}, "vibrations": "calculated", "desorption": {"log10_rate_constant_per_second": {"r²SCAN+rVV10": [-2.5, 2.2, 5.5], "rev-vdW-DF2": [1.7, 5.7, 8.3], "optB88-vdW": [-1.9, 2.7, 5.9], "HSE06-D3(BJ)": [-2.4, 2.3, 5.5], "ωB97M-V": [-3.2, 1.7, 5.0], "spread": [4.9, 4.0, 3.3]}}}, "fastest_reaction_by_r²SCAN+rVV10_at_250_C": {"equation": "O–H* + Hf(NMe₂)₄ → O–Hf(NMe₂)₃* + HNMe₂", "doubts": ["Some of these results are doubtful; see the notes after them."], "sort": "exchange of its NMe₂ with the face's O–H", "lengths_at_its_top_Å": {"O–H, parting": 1.1, "H–N, forming": 1.5, "Hf–O, forming": 2.56}, "barrier_eV": {"r²SCAN+rVV10": 0.13, "rev-vdW-DF2": 0.16, "optB88-vdW": 0.12, "HSE06-D3(BJ)": 0.13, "ωB97M-V": 0.11, "spread": "0.05 eV (38%)"}, "desorption_barrier_of_the_by_product_eV": {"r²SCAN+rVV10": 1.08, "rev-vdW-DF2": 0.94, "optB88-vdW": 1.08, "HSE06-D3(BJ)": 0.92, "ωB97M-V": 1.17, "spread": "0.25 eV (23%)"}, "vibrations": "calculated and estimated", "notes_on_the_results": {"doubts": ["Another proposed path, which might be lower, came to nothing in DFT."]}}, "log10_rate_of_the_fastest_reaction_per_site_per_second": {"r²SCAN+rVV10": [4.1, 4.1, 4.0], "rev-vdW-DF2": [4.1, 4.1, 3.9], "optB88-vdW": [4.1, 4.1, 4.0], "HSE06-D3(BJ)": [4.1, 4.1, 4.0], "ωB97M-V": [4.1, 4.1, 4.0], "spread": [0.0, 0.0, 0.1]}, "other_reactions": [{"equation": "Hf(NMe₂)₄ → HfC₈H₂₄N₄(H)*, with what it took from the face in brackets", "no_result": "DFT followed it, but its top, its product or its rate was unsound, so its values are left out. As calculated it wasn't clearly faster than those that are given, though it might be."}, {"equation": "Hf(NMe₂)₄ → Hf(NMe₂)₃* + NMe₂*", "no_result": "DFT followed it, but its top, its product or its rate was unsound, so its values are left out. As calculated it wasn't clearly faster than those that are given, though it might be."}], "notes_on_the_results": {"doubts": ["The face has rearranged under the bound molecule, in that 1 of its Hf–O bonds parted. The binding includes that, and no barrier to it was searched for."]}}}, "comparison": {"about": "These are calculated steps on ideal slabs, and no forecast of whether or where a film grows, even where the methods agree. A rule that we built on such steps called 22 of 50 published cases of selective deposition rightly (44%), where always saying “no selectivity” gets 25. What follows comes from the same states as the rates above. The precursor's uptake is how often an empty site gains it for at least a second. Where the bound molecule stays that long, every collision is assumed to count, less any that a calculated saddle before that state turns back. Otherwise it's the collisions times the chance of its likeliest reaction that leaves its central atom there. It has a range where a product can fall back or carry that atom off, or where the whole molecule, if it ignored its neighbours, would fill most sites but leaves within a second, as the further step that uses that state up takes a second or no time. Where r²SCAN+rVV10 has a by-product leave within that second, its calculated exit is the further step, and gives no range.", "log10_of_the_precursor's_uptake_on_Rh(111)_over_that_on_HfO₂": {"r²SCAN+rVV10": [0.0, 0.0, 0.0], "rev-vdW-DF2": [0.0, 0.0, 0.2], "optB88-vdW": [0.0, 0.0, 0.0], "spread": [0.0, 0.0, 0.2]}, "at_250_C": "By r²SCAN+rVV10, on Rh(111) the precursor binds by 4.1 eV and stays, and is assumed to be taken up at every collision, which is an upper limit, as any barrier on its way in is left out. On HfO₂ the precursor is taken up by reacting (O–H* + Hf(NMe₂)₄ → O–Hf(NMe₂)₃* + HNMe₂), at about 10^4 s⁻¹. Its calculated uptake is within tenfold on the two by all 3 methods. It's over 1 s⁻¹ on both by all 3 methods."}, "run_times": {"about": "Measured hours of all the calculations that this pair draws on, most of which other records share. A card is a GPU.", "programs": ["dft", "dft", "PET-MAD-S 1.6.0", "simple-dftd3 1.7"], "r²SCAN+rVV10": {"core_hours": 938.44}, "rev-vdW-DF2": {"core_hours": 18.51}, "optB88-vdW": {"core_hours": 27.23}, "HSE06-D3(BJ)": {"core_hours": 3.02, "card_hours": 0.06}, "ωB97M-V": {"core_hours": 8.68, "card_hours": 0.14}, "searches, and other runs": {"core_hours": 116.86, "card_hours": 0.1}}}